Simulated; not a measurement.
{"formula": "BiInS2", "space_group": "P2_1/m", "property": "Bader charges", "method": {"name": "r²SCAN+rVV10, with Bader's analysis of the density", "program": "our DFT code", "known_error": "In our tests on over 100 crystals, our DFT code's and VASP's mean charges of an element differed by 0.01 e in the median, and by about 0.3 e at most, in perchlorates, where our DFT code's match a calculation with all the electrons."}, "notes": ["A Bader charge is not an oxidation state: in a salt it's usually smaller, and in an alloy it also counts how the atoms share the space.", "Our own script averages the atoms' charges, and gives any maximum of the density on a bond between two like atoms of a non-metal or metalloid to those atoms.", "Electrons between the atoms, as in an electride, count as an atom's unless the density has a maximum there.", "The values leave out spin–orbit coupling."], "caution": "The crystal's structure or ground state is in some doubt; see the notes after the results.", "structure": {"cell": {"a": 6.354, "b": 4.013, "c": 8.981, "beta": 112.83}, "sites": [["Bi", "2e", 0.19, 0.25, 0.019], ["In", "2e", 0.7525, 0.25, 0.482], ["S", "2e", 0.1729, 0.25, 0.6822], ["S", "2e", 0.3162, 0.25, 0.3408]], "relaxed_in": "r²SCAN+rVV10", "starting_structure": "a calculated one from the Alexandria database"}, "values": {"mean_charges_e": {"Bi": 0.51, "In": 1.43, "S": -0.97}, "mean_basin_volumes_Å3": {"Bi": 35.0, "In": 15.3, "S": 27.6}}, "ground_state": {"method": "r²SCAN+rVV10", "program": "our DFT code", "energy_above_hull_meV_per_atom": 23, "magnetic_order": "none"}, "notes_on_the_results": {"notes": ["The remaining notes are on the crystal's structure and ground state.", "The ground state's bands, in r²SCAN+rVV10, touch or overlap only slightly, and that functional can close a real gap."]}, "run_times": {"this_property": ["Our DFT code, r²SCAN+rVV10 single point with Bader charges (8 atoms, 180 k-points): 19 s on 4 vCPUs (AMD EPYC)."]}}